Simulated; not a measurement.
{"step": "CH2N(CH2)CHCH* → CH2NCH2* + C2H2*", "face": "δ-Ni₂Si(100)", "about": "Part of a network of reactions for the thermal atomic layer deposition of Ni2Si on itself. The slab was cut from the crystal at rev-vdW-DF2's lattice (a = 5.016, b = 3.715, c = 7.040 Å), and is 6.9 Å thick, with its lowest 44% of atoms held and Ni outermost. In rev-vdW-DF2 it had the lowest surface energy, by only 1 to 3%, of 57 endings of 9 low-index faces that aren't polar, each in its smallest cell, at chemical potentials midway between those of the film's equilibria with its two neighbouring solids. In rev-vdW-DF2's tests of this slab with Cl, CO and an adatom, a finer k-mesh than the energies' moved an energy of adsorption by up to 0.007 eV (0.5%), a wider cell (where the site was the same) by 0.009 eV (0.7%), and more held layers by 0.07 eV (5.0%), where the percentages are of those energies' mean size. The film is taken to be this form of the crystal, though it may grow in another, or be amorphous.", "method": "Plane-wave PAW DFT in our DFT code. rev-vdW-DF2 made the structures and vibrations, from starts that learned potentials proposed, and r²SCAN+rVV10, optB88-vdW and RPBE are single points on those structures. optB88-vdW is close kin to rev-vdW-DF2, so their agreement shows little, and RPBE has no dispersion, so it binds large fragments too weakly. A star marks what is adsorbed. Each fragment is alone in its cell on a clean face, where a film that grows is crowded and rough. Energies are electronic, with no zero-point energy unless they say so. The slab is Ni48Si24, with its lowest 32 atoms held, in a cell of 1.05 nm² by 22.5 Å, with a dipole correction. Its k-mesh is 2×2 shifted for structures and 3×3 for energies, which are extrapolated from a Gaussian smearing of 0.2 eV. Each energy had a search for lower electronic states. rev-vdW-DF2's also tested for a magnet, and the other methods have spin only where it found one. Wavenumbers are with the slab held still, so by the reduced mass the stretch of a bond to one of its atoms is too low, by up to about half where that atom is much the lighter. Reactants and products are each at their lowest found, and apart, from runs that aren't among those timed here. Atoms count as bonded within 1.22 times the sum of their covalent radii plus 0.1 Å, and hollows of different stacking aren't told apart.", "search": "The learned potential PET-MAD began 18 scans and 40 guesses with the bonds half made, and refined the lowest, which it also tried at 24 other places. Another learned potential climbed from 32 copies of the lowest tops. DFT tried 2 of the lowest paths, and a lower one may exist. Moves between sites and conformers are taken to be faster than the step. One calculator jumped between all these structures, which is the likely cause of any warning on its trajectory's energy.", "known_errors": ["Against 15 barriers of small molecules on Ru, Rh, Ir and NiAl, derived from measurements (three are those of functionals that match molecular beams, one of them RPBE), the mean absolute error was 0.41 eV (46% of the mean size) in rev-vdW-DF2, 0.50 (55%) in r²SCAN+rVV10, 0.35 (39%) in optB88-vdW and 0.16 (18%) in RPBE. On average rev-vdW-DF2 put the 7 from the gas 0.56 eV (77%) too low, the 5 splittings on the surface 0.29 eV (31%) too low and the 3 recombinations 0.28 eV (22%) too high. In rev-vdW-DF2, 29 differences between them of over 0.2 eV (0.87 on average) were 58% off, and 86% had the right sign. So rev-vdW-DF2 missed our pass mark (0.2 eV and 25%, with differences under 50% off and 85% right in sign). RPBE met it. Trends between faces are barely tested. No measured case had a halogen, a precursor or a large ligand, or was on Mo or a silicide.", "A random 162 steps were searched again on PET-MAD alone, about three times as hard and from another seed. In rev-vdW-DF2 its top was over 0.1 eV lower (about 14% of a typical barrier) in 24, and that much higher in 11. Only 10 of the lower ones were converged saddles that lead to the products, and those were at most 0.5 eV lower.", "As a test of the program alone, VASP made r²SCAN+rVV10 single points on the same structures for 1099 steps of smaller fragments without spin. Its barriers differed from our DFT code's by a mean 0.004 eV (0.6% of their mean size), and by at most 0.03."], "outcome": "The top is a saddle that was converged on DFT's forces, with a negative curvature along its mode. DFT relaxations from its two sides gave the structures before and after it. Those could stop at 0.05 eV/Å, so either may be a shelf and no true minimum.", "top_above_the_reactants_eV": {"rev-vdW-DF2": 1.02, "r²SCAN+rVV10": 1.05, "optB88-vdW": 1.07, "RPBE": 0.91, "range": "0.16 eV, 16% of their mean size (0.05 eV without RPBE)"}, "reaction_energy_eV": {"rev-vdW-DF2": -0.01, "r²SCAN+rVV10": -0.09, "optB88-vdW": 0.05, "RPBE": -0.1, "range": "0.15 eV, of values near zero (0.14 eV without RPBE)", "signs": "differ"}, "rates": {"about": "By transition-state theory, at kT/h over the highest in free energy of the top and the two sides, with no tunnelling, diffusion or count of equivalent paths. Where two fragments meet, a constant is per site, and is to be multiplied by both coverages. The adsorbate's atoms vibrate harmonically on a rigid slab, with imaginary modes and those under 50 cm⁻¹ raised to that, which understates the entropy of what is loosely bound.", "°C": [200, 300, 400], "forward": {"rev-vdW-DF2_zero_point_change_to_the_top_eV": -0.16, "rev-vdW-DF2_prefactor_over_the_top_at_300_°C_per_s": "4.1e+13", "log10_rate_constant_per_s": {"rev-vdW-DF2": [4.3, 6.1, 7.3], "r²SCAN+rVV10": [4.0, 5.8, 7.0], "optB88-vdW": [3.8, 5.6, 6.9], "RPBE": [5.5, 7.0, 8.1], "range": [1.7, 1.4, 1.2], "range_without_RPBE": [0.5, 0.5, 0.4]}}, "backward": {"rev-vdW-DF2_zero_point_change_to_the_top_eV": -0.04, "rev-vdW-DF2_prefactor_over_the_top_at_300_°C_per_s": "1.4e+13", "log10_rate_constant_per_s": {"rev-vdW-DF2": [2.5, 4.4, 5.8], "r²SCAN+rVV10": [1.3, 3.4, 4.9], "optB88-vdW": [2.7, 4.5, 5.9], "RPBE": [2.8, 4.6, 5.9], "range": [1.5, 1.2, 1.0], "range_without_RPBE": [1.4, 1.1, 1.0]}}}, "in_rev-vdW-DF2": {"apart": {"CH2N(CH2)CHCH*": "C to 1 Ni and 1 Si; C to 1 Ni (×2); C to 1 Si", "CH2NCH2*": "C to 1 Ni (×2); N to 1 Ni", "C2H2*": "C to 2 Ni and 1 Si (×2)"}, "along_the_path": {"before": {"eV_against_the_top_on_the_structures_mesh": -1.0, "parting_C3–N5_Å": 1.44, "bonded": "C to 2 Ni; C to 1 Ni (×3); N to 1 Ni"}, "top": {"eV_against_the_top_on_the_structures_mesh": 0.0, "parting_C3–N5_Å": 2.31, "bonded": "C to 2 Ni; C to 1 Ni (×3); N to 1 Ni"}, "after": {"eV_against_the_top_on_the_structures_mesh": -0.76, "parting_C3–N5_Å": 3.19, "bonded": "C to 2 Ni and 1 Si (×2); N to 1 Ni; C to 1 Ni (×2)"}}, "at_the_top": {"bonds_to_the_slab_Å": {"C1–Ni(s)": [1.98, 2.06], "C3–Ni(s)": [1.89], "N5–Ni(s)": [1.98], "C6–Ni(s)": [2.02], "C9–Ni(s)": [2.03]}, "own_bonds_Å": {"C1–C3": 1.33, "N5–C6": 1.41, "N5–C9": 1.35}, "bader_charge_e": -0.58, "bader_charges_e": {"C1": -0.28, "C3": -0.17, "N5": -1.05, "C6": 0.22, "C9": 0.36}, "work_function_eV": {"clean": 4.95, "with_it": 4.28}, "d_band_centre_of_the_bonded_atoms_when_clean_eV": -1.48, "largest_move_of_a_slab_atom_Å": 0.47, "wavenumbers_cm-1": "179i 113 123 155 240 297 342 367 403 436 460 471 628 647 713 754 805 850 911 955 1006 1077 1183 1336 1379 1397 1453 2914 2959 2990 3005 3071 3147", "structure_Å": "C1 0.00 0.00 1.41; H2 -0.27 0.88 2.01; C3 -0.20 -1.26 1.79; H4 -0.37 -1.82 2.71; N5 1.68 -2.60 1.72; C6 2.90 -1.91 1.54; H7 2.77 -0.84 1.75; H8 3.77 -2.37 2.05; C9 1.63 -3.89 2.10; H10 0.66 -4.27 2.43; H11 2.53 -4.40 2.48; Ni(s) 0.70 0.61 -0.33; Ni(s) -1.00 -1.22 0.08; Ni(s) 1.62 -3.71 0.08; Ni(s) 3.32 -1.89 -0.43"}}, "run_times": ["a search for a fragment's poses with the learned potential PET-MAD (83 atoms): 521 s on 16 vCPUs (AMD EPYC).", "a search for a step's saddles with the learned potential PET-MAD (83 atoms): 508 s on 16 vCPUs (Intel Xeon).", "rev-vdW-DF2 search for a saddle and its ends in our DFT code, with the learned potential PET-MAD choosing the steps (83 atoms): 1,992 s on 16 vCPUs (Intel Xeon).", "rev-vdW-DF2 relaxation of a slab in our DFT code (72 atoms): 23 s on 16 vCPUs (AMD EPYC).", "rev-vdW-DF2 single point on a slab in our DFT code, with a search for lower electronic states, 3 runs (72 to 83 atoms): 21 to 472 s each on 16 vCPUs (AMD EPYC, Intel Xeon).", "r²SCAN+rVV10 single point on a slab in our DFT code, with a search for lower electronic states, 2 runs (72 to 83 atoms): 89 to 136 s each on 16 vCPUs (AMD EPYC).", "optB88-vdW single point on a slab in our DFT code, with a search for lower electronic states, 2 runs (72 to 83 atoms): 32 to 55 s each on 16 vCPUs (AMD EPYC).", "RPBE single point on a slab in our DFT code, with a search for lower electronic states, 2 runs (72 to 83 atoms): 26 to 41 s each on 16 vCPUs (AMD EPYC).", "searches for saddles and their ends with a learned potential, and not DFT (83 atoms): 21 s on one shared H100.", "rev-vdW-DF2 force constants of an adsorbate by finite differences in our DFT code, 2 runs (83 atoms): 434 to 1,269 s each on 16 vCPUs (AMD EPYC, Intel Xeon)."]}